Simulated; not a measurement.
{"formula": "C12H12Br2CdN2", "space_group": "C2/c", "property": "electric field gradients and quadrupole couplings", "method": {"name": "r²SCAN+rVV10", "program": "dft", "known_error": "In our tests on 74 crystals, 83 quadrupole couplings of various elements lay typically 10% from the measured ones, and within 25% four times in five, though small ones can be far off."}, "notes": ["The gradients are for atoms at rest. Vzz is the tensor's principal value of largest size. A coupling is the size of eQVzz/h, for the isotope's tabulated quadrupole moment Q (Stone, IAEA, INDC(NDS)-0833, 2021). A site's number counts its element's sites in the structure's order.", "Our tests had no ²H, and no ¹⁴N in a molecule. Where water or a CH₃, NH₃ or NH₄ group turns, a measured coupling is an average, and can be far smaller.", "The remaining notes are on the crystal's structure and ground state.", "The gap in r²SCAN+rVV10 is typically 20 to 30% too narrow, by our tests."], "structure": {"cell": {"a": 17.894, "b": 10.426, "c": 7.254, "beta": 108.5}, "sites": [["N", "8f", 0.0685, 0.235, 0.3974], ["H", "8f", 0.0586, 0.0845, 0.83], ["H", "8f", 0.1588, 0.3369, 0.5847], ["H", "8f", 0.205, 0.1281, 0.2435], ["H", "8f", 0.1802, 0.1864, 1.0036], ["H", "8f", 0.243, 0.1432, 0.7087], ["H", "8f", 0.2654, 0.0883, 0.1015], ["Cd", "4e", 0, 0.42, 0.25], ["C", "8f", 0.0393, 0.1203, 0.3257], ["C", "8f", 0.0818, 0.0079, 0.3898], ["C", "8f", 0.1392, 0.2413, 0.5326], ["C", "8f", 0.1563, 0.0135, 0.5281], ["C", "8f", 0.1851, 0.134, 0.601], ["C", "8f", 0.2044, 0.1043, 0.0961], ["Br", "8f", 0.0951, 0.4125, 1.0024]], "relaxed_in": "r²SCAN+rVV10", "starting_structure": "a measured one from the Crystallography Open Database"}, "values": {"sites": {"N": {"Vzz_1e21_V_per_m2": -7.45, "asymmetry": 0.1, "isotope": "14N", "quadrupole_coupling_size_MHz": 3.68, "highest_NQR_line_MHz": 2.86}, "H1": {"Vzz_1e21_V_per_m2": 2.84, "asymmetry": 0.08, "isotope": "2H", "quadrupole_coupling_size_MHz": 0.197, "highest_NQR_line_MHz": 0.151}, "H2": {"Vzz_1e21_V_per_m2": 2.74, "asymmetry": 0.08, "isotope": "2H", "quadrupole_coupling_size_MHz": 0.189, "highest_NQR_line_MHz": 0.145}, "H3": {"Vzz_1e21_V_per_m2": 2.76, "asymmetry": 0.04, "isotope": "2H", "quadrupole_coupling_size_MHz": 0.191, "highest_NQR_line_MHz": 0.145}, "H4": {"Vzz_1e21_V_per_m2": 2.77, "asymmetry": 0.05, "isotope": "2H", "quadrupole_coupling_size_MHz": 0.191, "highest_NQR_line_MHz": 0.146}, "H5": {"Vzz_1e21_V_per_m2": 2.78, "asymmetry": 0.06, "isotope": "2H", "quadrupole_coupling_size_MHz": 0.192, "highest_NQR_line_MHz": 0.147}, "H6": {"Vzz_1e21_V_per_m2": 2.69, "asymmetry": 0.04, "isotope": "2H", "quadrupole_coupling_size_MHz": 0.186, "highest_NQR_line_MHz": 0.141}, "Cd": {"Vzz_1e21_V_per_m2": 7.51, "asymmetry": 0.65}, "C1": {"Vzz_1e21_V_per_m2": 2.47, "asymmetry": 0.69}, "C2": {"Vzz_1e21_V_per_m2": 2.58, "asymmetry": 0.11}, "C3": {"Vzz_1e21_V_per_m2": 3.28, "asymmetry": 0.77}, "C4": {"Vzz_1e21_V_per_m2": 4.06, "asymmetry": 0.11}, "C5": {"Vzz_1e21_V_per_m2": 2.83, "asymmetry": 0.07}, "C6": {"Vzz_1e21_V_per_m2": 0.97, "asymmetry": 0.66}, "Br": {"Vzz_1e21_V_per_m2": -13.8, "asymmetry": 0.62, "Vzz_axis": "at 89° to its shortest bond (to Cd)", "isotope": "79Br", "quadrupole_coupling_size_MHz": 103, "highest_NQR_line_MHz": 54.6}}}, "ground_state": {"method": "r²SCAN+rVV10", "program": "dft", "energy_above_hull_meV_per_atom": 145, "magnetic_order": "none"}, "notes_on_the_results": {"notes": ["By Löwdin's projections, Br's p orbital along the axis of Vzz holds 1.96 electrons, and the two across it 1.86 each on average. These counts move charge from anions to cations, so they compare only between sites with like neighbours, and to about 0.03 electron. In our tests an imbalance of under 0.2 electron followed the gradient poorly."]}, "run_times": {"this_property": ["r²SCAN+rVV10 single point with electric field gradients (58 atoms, 60 k-points): 20 s on 16 vCPUs (AMD EPYC).", "r²SCAN+rVV10 single point (58 atoms, 60 k-points): 30 s on 16 vCPUs (AMD EPYC).", "Together these used 13 vCPU-minutes."]}}